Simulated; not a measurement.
{"formula": "Y2NbCo2", "space_group": "Immm", "property": "Bader charges", "method": {"name": "r²SCAN, with Bader's analysis of the density", "program": "our DFT code", "known_error": "In our tests on over 100 crystals, our DFT code's and VASP's mean charges of an element differed by 0.01 e in the median, and by about 0.3 e at most, in perchlorates, where our DFT code's match a calculation with all the electrons."}, "notes": ["A Bader charge is not an oxidation state: in a salt it's usually smaller, and in an alloy it also counts how the atoms share the space.", "Our own script averages the atoms' charges, and gives any maximum of the density on a bond between two like atoms of a non-metal or metalloid to those atoms.", "Electrons between the atoms, as in an electride, count as an atom's unless the density has a maximum there.", "The remaining notes are on the crystal's structure and ground state.", "r²SCAN puts the magnetic metals Cr, Fe and Co too low in energy beside many of their compounds, so one that has been made can seem unstable, most of all where that element is among its competing phases.", "r²SCAN can give a metal moments that are too large, or that the real one lacks, and can choose the wrong order."], "structure": {"cell": {"a": 3.91, "b": 5.41, "c": 9.203}, "sites": [["Y", "4i", 0, 0, 0.2963], ["Nb", "2b", 0, 0.5, 0.5], ["Co", "4g", 0, 0.2822, 0]], "relaxed_in": "r²SCAN", "starting_structure": "a calculated one from the Alexandria database"}, "values": {"mean_charges_e": {"Y": 1.48, "Nb": -0.15, "Co": -1.41}, "mean_basin_volumes_Å3": {"Y": 16.4, "Nb": 23.0, "Co": 20.7}}, "ground_state": {"method": "r²SCAN", "program": "our DFT code", "energy_above_hull_meV_per_atom": 64, "magnetic_order": "antiferromagnetic"}, "run_times": {"this_property": ["Our DFT code, r²SCAN single point with Bader charges (10 atoms, 480 k-points, spin-polarised): 53 s on 16 vCPUs (AMD EPYC)."]}}